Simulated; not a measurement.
{"formula": "AgI", "space_group": "P6_3mc", "property": "relaxed structure and ground state", "method": {"name": "vdW-DF3-opt2", "program": "VASP 6.6.1", "in_general": "The crystal is relaxed with density functional theory in VASP, a plane-wave PAW code, using vdW-DF3-opt2, a nonlocal van der Waals functional, with spin. DFT starts from a learned potential's guess (PET-MAD or PET-OMat) where that lies near the starting structure, and from the starting structure too where the guess goes far. A few collinear magnetic orders are tried wherever a moment survives, and the relaxation keeps the starting symmetry unless such an order lowers it. All this is at 0 K, for perfectly ordered crystals, without zero-point energy, spin–orbit coupling or a Hubbard U. VASP gives the energies, forces and stresses, and our own optimiser moves the atoms and the cell, with the stress corrected for the finite cutoff.", "caveats": ["Spin–orbit coupling, which is left out, may narrow this gap. In our tests on 207 iodides, pooled over methods from PBE and r²SCAN to hybrids and G₀W₀, it took 0.2 eV off the gap in the median, and up to 0.5."]}, "values": {"volume_Å3_per_atom": 34.77, "density_g_per_cm3": 5.61, "formation_energy_eV_per_atom": -0.174, "band_gap_eV": 1.17, "least_direct_gap_eV": 1.17, "magnetic_order": "none"}, "structure": {"cell": {"a": 4.611, "c": 7.554}, "sites": [["Ag", "2b", "1/3", "2/3", 0], ["I", "2b", "1/3", "2/3", 0.3734]], "relaxed_in": "vdW-DF3-opt2", "starting_structure": "a measured one from the Crystallography Open Database", "before_relaxation": {"space_group": "P6_3mc", "cell": {"a": 4.59, "c": 7.52}, "sites": [["Ag", "2b", "1/3", "2/3", 0], ["I", "2b", "1/3", "2/3", 0.37]]}}, "measured": ["Measured at an unlisted temperature: a = 4.590 Å and c = 7.520 Å (Helmholz, The Journal of Chemical Physics, 1935; COD 1011025). Cells that old were often given in kX units, and so may be 0.2% too short. The relaxed volume is 1.4% larger. In the measured cell, the relaxed fractional coordinates put every atom within 0.02 Å of its measured place."], "notes_on_the_results": {"notes": ["Relaxed AgI: space group P6_3mc, 4 atoms in the primitive cell, 34.77 Å³ per atom, 5.61 g/cm³", "Neighbours: Ag has 4 I (1 at 2.82 and 3 at 2.83 Å) [AgI₄ tetrahedron]. I has 4 Ag (1 at 2.82 and 3 at 2.83 Å).", "Formation energy: −0.174 eV per atom, from fcc Ag (space group Fm-3m) and solid I₂ (space group Cmce).", "Magnetism: no moments. No lower state came from starting with parallel or opposed spins.", "Band gap (vdW-DF3-opt2): 1.17 eV, direct, at Γ. Spin–orbit coupling, which is left out, may narrow this gap. In our tests on 207 iodides, pooled over methods from PBE and r²SCAN to hybrids and G₀W₀, it took 0.2 eV off the gap in the median, and up to 0.5."]}, "run_times": {"this_calculation": ["The learned potential PET-MAD, first guess at the structure, which DFT may not use (4 atoms): 11 s on 4 vCPUs (AMD EPYC).", "VASP, vdW-DF3-opt2 single point, 4 runs (4 atoms): from 26 s (48 k-points, spin-polarised, light settings) to 88 s (48 k-points, light settings) on 16 vCPUs (AMD EPYC), summing to 3.8 min.", "The learned potential PET-OMat, finite-difference Hessian to precondition DFT's relaxation (4 atoms): 8 s on 4 vCPUs (Intel Xeon).", "VASP, vdW-DF3-opt2 relaxation (4 atoms, 48 k-points, 4 steps): 2.0 min on 16 vCPUs (AMD EPYC).", "VASP, vdW-DF3-opt2 single point with band energies (4 atoms, 75 k-points, bands at 63 k-points): 54 s on 16 vCPUs (AMD EPYC).", "Together these used 1.8 vCPU-hours."]}}